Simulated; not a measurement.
{"formula": "CuGaSe2", "space_group": "I-42d", "property": "sound speeds, the Debye temperature, and rough estimates of the thermal conductivity", "method": {"name": "Christoffel's equation for sound, starting from the crystal as relaxed in revTPSS", "program": "VASP 6.6.1", "run_in": "revTPSS", "by_quantity": ["Debye temperature, longitudinal speed of sound, transverse speed of sound: revTPSS, from the elastic constants"], "in_general": "The elastic constants, from strained cells in the ground state's own method, give the speeds and the Debye temperature. Cahill's model gives the conductivity of a glass, and Slack's formula a rough one for the crystal, with no scattering calculated and the anharmonicity guessed from Poisson's ratio. In our test on 51 measured crystals, with r²SCAN's elastic constants, Slack's was typically off by a factor of 2.6, either way. The ground state's own program gives the stresses. Our own scripts fit the elastic constants to them, and apply the published formulas."}, "structure": {"cell": {"a": 5.608, "c": 11.12}, "sites": [["Cu", "4a", 0, 0, 0], ["Ga", "4b", 0, 0, 0.5], ["Se", "8d", 0.244, 0.25, 0.125]], "relaxed_in": "revTPSS", "starting_structure": "a measured one from the Crystallography Open Database"}, "values": {"longitudinal_sound_speed_of_a_polycrystal_in_km/s": 4.34, "shear_sound_speed_of_a_polycrystal_in_km/s": 2.25, "Debye_mean_of_the_sound_speeds_in_km/s": 2.49, "highest_sound_speed_in_any_direction_in_km/s": 4.63, "lowest_sound_speed_in_any_direction_in_km/s": 1.77, "acoustic_impedance_of_a_polycrystal_in_MRayl": 24.0, "Debye_temperature_from_the_elastic_constants_in_K": 265, "least_lattice_thermal_conductivity_at_300_K_by_Cahill's_model_in_W/(m_K)": 0.59, "lattice_thermal_conductivity_at_300_K_by_Slack's_formula_in_W/(m_K)": 2.8}, "notes_on_the_results": {"notes": ["Sound, from the elastic constants by VASP's revTPSS: in a polycrystal 4.34 km/s lengthwise and 2.25 in shear, from a bulk modulus of 66.9 GPa, a shear modulus of 28.0 GPa and a density of 5.53 g/cm³. Its acoustic impedance is 24.0 MRayl.", "The three waves' speeds in km/s are 4.03, 2.67 and 2.64 along a; 4.03, 2.64 and 2.64 along c. Over all directions they range from 1.77 to 4.63.", "Debye temperature: 265 K, from a mean speed of 2.49 km/s, which is over the single crystal's directions and weights the slowest waves most.", "Cahill's model gives 0.59 W/(m K) at 300 K for the conductivity that its lattice would have as a glass, which is roughly the least that it could have.", "Slack's formula gives 2.8 W/(m K) at 300 K, for 8 atoms in the primitive cell and a Grüneisen parameter of 1.88, which is only guessed from Poisson's ratio, 0.32. No scattering of phonons was calculated."]}, "run_times": {"this_calculation": ["The learned potential PET-OMat, finite-difference Hessian to precondition DFT's relaxation, 4 runs (8 atoms): 14 to 15 s each on 4 vCPUs (AMD EPYC), summing to 59 s.", "VASP, revTPSS relaxation in a fixed cell for the elastic constants, 4 runs (8 atoms, 12×12×12 k-mesh, 3 steps): 9.2 to 13 min each on 32 vCPUs (AMD EPYC), summing to 43 min.", "Together these used 23 vCPU-hours."]}}